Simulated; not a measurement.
{"title": "Selective deposition: the packing of a layer of BuSH [butanethiol] on W(110), with half a layer of O in threefold hollows (2×1)", "series": [{"series": "Selective deposition: a layer of BuSH [butanethiol] on each surface", "what_changes": "the surface"}, {"series": "Selective deposition: a layer of each inhibitor on W(110), with half a layer of O in threefold hollows (2×1)", "what_changes": "the inhibitor"}], "layer": "a layer of C₄H₉S from BuSH, held by S–W bonds", "equation": "BuSH → C₄H₉S* + ½ H₂", "notation": "A star marks what is bound to the surface.", "method": {"slab": "The slab was cut from the bulk crystal, with 4 atomic layers. The lowest 2 are held at the bulk's places. Its pattern was then repeated in a wider cell. For this record DFT relaxed all but the 48 held atoms of the slab's 108 (W₉₆O₁₂), in a periodic cell of 13.78 by 12.94 Å at 108° (1.70 nm²) that is 27.5 Å high.", "dft": "Plane-wave PAW DFT, with a cutoff of 540 eV (around which the plane waves fade out), a 2×2 mesh of k-points shifted from Γ by 0.5 and 0.5 of a step, Gaussian smearing of 0.2 eV and a dipole correction. Each gas is one molecule in a box, at the same cutoff. Structures were converged on r²SCAN+rVV10's own forces, nearly always to 0.04 eV/Å, and to 0.1 unless a doubt says otherwise, by our optimiser, in which a learned potential only chooses the next point. Each energy is then a single point with a search for lower electronic states, magnetic ones included. The values in optB88-vdW, rev-vdW-DF2 and RPBE are such single points on r²SCAN+rVV10's structures, and not those methods' own minima or saddles. RPBE has no dispersion term, so can put a state that dispersion binds, as it does a large adsorbed molecule, far too high.", "form": "Its form is the product of a first reaction on the clean face: scission of its S–H bond on the face's metal atoms. Our rule on r²SCAN+rVV10's rates picked it as the likeliest to last, of the forms that were calculated. The hydrogen that it leaves on the face is taken to go as H₂, with no barrier calculated. The fragment may well go on to lose more, which this layer leaves out.", "search": "Molecules were added one at a time, from 981 starts in all, which the potential PET-MAD (PET-MAD-S 1.6, learned from r²SCAN without spin), with D3(BJ) added, relaxed and ranked. The molecules could change their sites, and evenly spaced starts were tried too. The best were also annealed from 450 K with a second learned potential. At each listed coverage DFT took a few steps from the best few of each search, and relaxed the lowest. A lower packing may exist.", "lower_forms": "In r²SCAN+rVV10, the search for a precursor's reactions on this layer found the layer with a hole 0.23 eV lower. DFT relaxed each such form, in which molecules or protons have moved. The energies below are the lowest forms', but the structures, their other properties and the run times are the first search's. RPBE wasn't run on all those forms, so some energies lack it."}, "known_errors": ["This method's transition states missed our check against measurements: r²SCAN+rVV10 put 18 of 19, mostly of small molecules on silicon and metals, lower against the gas than experiments do, and was off by 0.38 eV on average (76% of their mean size, or 3.7 decades in a rate at 250 °C), and rev-vdW-DF2 by 0.30 eV (59%). A second check judged r²SCAN+rVV10's mean errors by pass marks that we fixed beforehand. Its measurements are mostly of small molecules, and its desorptions mostly of weakly bound ones, near 200 K. The 55 free-energy barriers to desorption from metals were 22% off, mostly too high, which passes, but is no better than guessing one value for all (rev-vdW-DF2 was 30% off, mostly too low, and misses). Without Au and Ag r²SCAN+rVV10's error is 32%, which would miss. The 31 on bare oxides and graphite were 18% off, which passes (rev-vdW-DF2 was 29% off, and misses). The 20 prefactors of desorption were 1.5 decades off, mostly too high, which only just passes, but is no better than guessing one value for all. The 16 free-energy barriers to a first reaction on metals were 26% off, mostly too low, which misses (rev-vdW-DF2 was 26% off, mostly too low, and misses). The 14 free-energy barriers to a layer's decomposition on metals were 51% off, mostly too high, which misses, and is no better than guessing one value for all (rev-vdW-DF2 was 50% off, and misses). The worst was four times too high, in a perfect layer that left its fragments no free site, and 3 more layers gave no value. The 10 chances that a precursor reacts at a collision were 4.2 decades off, too high in 8, which misses, and is no better than guessing one value for all (rev-vdW-DF2 was 4.0 decades off, too high in 8, and misses). About half of those references are our estimates from the dose that saturates a face, whereas the calculation is for its best site. The 12 chances that H₂ or CH₄ reacts at a collision with a metal were 1.6 decades off, too high in 12, which passes (rev-vdW-DF2 was 1.0 decades off, too high in 10, and passes). The 43 full layers' densities were 27% off, which misses. On metals the outcome was right for 42 of 43 molecules that react on heating, and 18 of 27 that leave whole, which misses. Another 5 of its slowest cases hadn't ended. No rate was checked for a precursor of Mo, Ru or Hf, on a native oxide, or for any precursor on a layer.", "Of 30 random early layers that were searched again, twice as hard and from another seed, 28 (nine on conductors) were compared in r²SCAN+rVV10, as the other two had since been given another form. The full layer's count changed in 10 (36%), by one molecule in seven and by two in three, so its density is rough. At the same coverage the mean energy of adding moved by 0.05 eV on average (4% of its mean size), either way. The first molecule's moved by over 0.1 eV in five, and by 0.69 eV (32%) at most.", "Every molecule takes one form, that of the first on the clean face, and counts only if it lies about as close to the face as that. Later reactions, such as further bonds to the face or cross-links, are left out, as are the barriers to adding each molecule. The cell holds a whole number of molecules, so the density comes in steps of 0.59 per nm². A real layer has disorder and gaps that so small a cell can't show.", "Energies are electronic ones, extrapolated to no smearing, with no zero-point, thermal or entropy terms and no spin–orbit coupling. They hold for this slab and coverage, and the slab's size wasn't varied for this case.", "These are calculated steps on ideal slabs, and no forecast of whether or where a film grows, even where the methods agree. A rule that we built on such steps called 22 of 50 published cases of selective deposition rightly (44%), where always saying “no selectivity” gets 25."], "coverages": {"about": "An energy of adding is the equation's, for each molecule that was added since the row before, and is negative where that is favourable. Heights are those of each molecule's top atom above the clean face's four highest heavy atoms. The hidden share and the widest opening (a circle's diameter) are of the molecules' van der Waals spheres, seen from straight above. The spacing is the mean distance to the nearest molecule's foot. Charges are Bader's, for each molecule's largest fragment. All but the energies are r²SCAN+rVV10's.", "in_order": [{"molecules": 0, "per_nm2": 0.0, "dipole_e_Å": 0.0, "work_function_eV": 5.12}, {"molecules": 1, "per_nm2": 0.6, "energy_of_adding_eV": {"r²SCAN+rVV10": -2.25, "rev-vdW-DF2": -2.02, "optB88-vdW": -2.05, "RPBE": -0.77}, "bonds_to_the_face": {"S–W": {"for_each_molecule": 3.0, "mean_Å": 2.48}}, "heights_Å": [3.7], "spacing_Å": 12.9, "hidden_share": 0.18, "widest_opening_Å": 10.3, "charge_e": -0.38, "dipole_e_Å": 0.52, "work_function_eV": 4.56}, {"molecules": 2, "per_nm2": 1.2, "bonds_to_the_face": {"S–W": {"for_each_molecule": 3.0, "mean_Å": 2.49}}, "heights_Å": [3.7, 3.7], "spacing_Å": 6.3, "hidden_share": 0.37, "widest_opening_Å": 7.3, "charge_e": -0.4, "dipole_e_Å": 0.9, "work_function_eV": 4.15}, {"molecules": 3, "per_nm2": 1.8, "bonds_to_the_face": {"S–W": {"for_each_molecule": 3.0, "mean_Å": 2.5}}, "heights_Å": [3.8, 3.8, 3.8], "spacing_Å": 5.3, "hidden_share": 0.55, "widest_opening_Å": 5.9, "charge_e": -0.41, "dipole_e_Å": 1.17, "work_function_eV": 3.86}, {"molecules": 4, "per_nm2": 2.4, "bonds_to_the_face": {"S–W": {"for_each_molecule": 3.0, "mean_Å": 2.5}}, "heights_Å": [3.8, 3.8, 3.8, 3.8], "spacing_Å": 6.3, "hidden_share": 0.75, "widest_opening_Å": 2.0, "charge_e": -0.42, "dipole_e_Å": 1.37, "work_function_eV": 3.64}, {"molecules": 5, "per_nm2": 2.9, "bonds_to_the_face": {"S–W": {"for_each_molecule": 3.0, "mean_Å": 2.54}}, "heights_Å": [3.7, 3.8, 3.8, 4.9, 5.8], "spacing_Å": 4.5, "hidden_share": 0.85, "widest_opening_Å": 1.9, "charge_e": -0.42, "dipole_e_Å": 1.44, "work_function_eV": 3.57}, {"molecules": 6, "per_nm2": 3.5, "bonds_to_the_face": {"S–W": {"for_each_molecule": 3.0, "mean_Å": 2.56}}, "heights_Å": [5.3, 5.4, 5.4, 5.4, 5.4, 5.4], "spacing_Å": 5.2, "hidden_share": 0.92, "widest_opening_Å": 1.0, "charge_e": -0.42, "dipole_e_Å": 1.55, "work_function_eV": 3.45}, {"molecules": 7, "per_nm2": 4.1, "bonds_to_the_face": {"S–W": {"for_each_molecule": 2.9, "mean_Å": 2.53}}, "heights_Å": [4.6, 5.3, 5.4, 5.9, 5.9, 6.7, 6.8], "spacing_Å": 4.3, "hidden_share": 0.94, "widest_opening_Å": 1.5, "charge_e": -0.42, "dipole_e_Å": 1.72, "work_function_eV": 3.26}, {"molecules": 8, "per_nm2": 4.7, "bonds_to_the_face": {"S–W": {"for_each_molecule": 2.8, "mean_Å": 2.56}}, "heights_Å": [5.6, 5.7, 6.0, 6.2, 6.8, 6.8, 6.9, 6.9], "spacing_Å": 3.3, "hidden_share": 0.95, "widest_opening_Å": 1.3, "charge_e": -0.41, "dipole_e_Å": 1.62, "work_function_eV": 3.37}, {"molecules": 9, "per_nm2": 5.3, "is": "the full layer", "bonds_to_the_face": {"S–W": {"for_each_molecule": 2.7, "mean_Å": 2.54}}, "heights_Å": [5.7, 5.7, 5.7, 6.8, 6.8, 6.8, 6.9, 6.9, 6.9], "spacing_Å": 3.2, "hidden_share": 0.99, "widest_opening_Å": 0.4, "charge_e": -0.4, "dipole_e_Å": 1.71, "work_function_eV": 3.27}, {"molecules": 10, "per_nm2": 5.9, "is": "one more than the full layer", "bonds_to_the_face": {"S–W": {"for_each_molecule": 2.5, "mean_Å": 2.49}}, "heights_Å": [6.2, 6.8, 6.8, 6.8, 6.9, 6.9, 6.9, 6.9, 6.9, 6.9], "spacing_Å": 3.0, "hidden_share": 0.99, "widest_opening_Å": 0.6, "charge_e": -0.39, "dipole_e_Å": 1.92, "work_function_eV": 3.04}]}, "full_layer": {"criterion": "By our own criterion the layer is full once further molecules would each gain over 1.3 eV less than the first, on average. That is, roughly and within bounds of our own, how much more weakly a molecule could bind and still be taken up and stay at 200 °C.", "molecules": 9, "per_nm2": 5.3, "count_by_each_method_among_the_listed_coverages": {"r²SCAN+rVV10": 9, "rev-vdW-DF2": 9, "optB88-vdW": 9, "RPBE": 8}}, "values": [{"quantity": "the energy of adding the first molecule", "eV": {"r²SCAN+rVV10": -2.25, "rev-vdW-DF2": -2.02, "optB88-vdW": -2.05, "RPBE": -0.77}, "agreement": "The slab's 3 methods with dispersion agree on the sign, and span 0.23 eV, or 10% of r²SCAN+rVV10's value. RPBE, without dispersion, has the same sign as r²SCAN+rVV10."}, {"quantity": "the mean energy of adding a molecule, up to the full layer", "eV": {"r²SCAN+rVV10": -1.84, "rev-vdW-DF2": -1.69, "optB88-vdW": -1.78, "RPBE": -0.23}, "agreement": "The slab's 3 methods with dispersion agree on the sign, and span 0.15 eV, or 8% of r²SCAN+rVV10's value. RPBE, without dispersion, has the same sign as r²SCAN+rVV10."}], "notes": ["On a 3×3 mesh of k-points, r²SCAN+rVV10 moves the first molecule's energy by -0.05 eV (2%).", "On a 3×3 mesh of k-points, r²SCAN+rVV10 moves the full layer's mean energy by -0.02 eV (1%)."], "structure": {"about": "The full layer as r²SCAN+rVV10 relaxed it, in Å, without the hydrogens on carbon. The vacuum lies along +z.", "cell_in_the_plane": [[13.78, 0.0], [-3.99, 12.31]], "molecules": ["C 9.56 -1.42 18.88; C 10.62 -0.90 17.92; C 10.11 0.16 16.95; C 11.20 0.57 15.97; S 10.61 1.89 14.83", "C 8.64 3.30 19.70; C 9.32 4.14 18.62; C 8.70 3.94 17.24; C 9.44 4.74 16.19; S 8.64 4.48 14.55", "C 7.55 7.38 19.94; C 8.02 7.83 18.56; C 7.12 7.32 17.44; C 7.56 7.82 16.08; S 6.62 6.93 14.75", "C 14.80 -0.83 19.94; C 15.28 -0.38 18.56; C 14.37 -0.89 17.44; C 14.81 -0.39 16.08; S 13.88 -1.28 14.75", "C -0.96 2.68 18.88; C 0.11 3.20 17.92; C -0.40 4.26 16.95; C 0.68 4.67 15.97; S 0.10 5.99 14.83", "C -1.88 7.41 19.70; C -1.20 8.24 18.62; C -1.82 8.04 17.24; C -1.08 8.84 16.19; S -1.88 8.58 14.55", "C 5.38 -0.80 19.70; C 6.05 0.03 18.62; C 5.44 -0.17 17.24; C 6.17 0.64 16.19; S 5.38 0.37 14.55", "C 4.28 3.28 19.94; C 4.76 3.73 18.56; C 3.85 3.22 17.44; C 4.29 3.71 16.08; S 3.36 2.82 14.75", "C 2.31 6.78 18.88; C 3.37 7.31 17.92; C 2.86 8.36 16.95; C 3.94 8.78 15.97; S 3.36 10.09 14.83"], "atoms_of_the_face_that_they_are_bonded_to": "W -0.41 8.25 12.68; W 8.16 6.18 12.85; W -2.36 10.29 12.85; W 6.37 8.22 12.69; W 1.37 6.16 12.73; W 13.62 0.02 12.69; W 4.64 10.27 12.73; W 11.89 2.06 12.73; W 6.84 0.05 12.68; W 10.10 4.15 12.68; W 4.89 2.08 12.85; W 3.11 4.12 12.69; W 2.24 9.22 12.75; W 10.89 7.16 12.72; W 0.38 11.26 12.72; W 9.01 9.14 12.64; W 2.49 0.94 12.64; W 9.49 1.02 12.75; W -1.03 5.12 12.75; W 7.63 3.06 12.72; W 5.75 5.04 12.64"}, "run_times": ["search for a layer's packing with the learned potential PET-MAD and D3(BJ), 10 runs (122 to 248 atoms): 407 to 1,285 s each on 32 vCPUs (AMD EPYC, Intel Xeon).", "r²SCAN+rVV10 relaxation, with the learned potential PET-MAD choosing the steps, 3 runs (108 to 220 atoms): 228 to 594 s each on 16 vCPUs (Intel Xeon).", "r²SCAN+rVV10 single point, with a search for lower electronic states, 13 runs (108 to 248 atoms): 1,115 to 3,433 s each on 16 vCPUs (AMD EPYC, Intel Xeon).", "anneals by molecular dynamics, and relaxations with a learned potential, and not DFT, 10 runs (122 to 248 atoms): 37 to 151 s each on one shared H100.", "r²SCAN+rVV10 start of a relaxation, with the learned potential PET-MAD choosing the steps, 50 runs (122 to 248 atoms): 201 to 2,448 s each on 16 vCPUs (AMD EPYC, Intel Xeon).", "r²SCAN+rVV10 relaxation of a molecule in the DFT code, with the learned potential PET-MAD choosing the steps, 2 runs (2 to 15 atoms): 11 to 24 s each on 8 vCPUs (AMD EPYC).", "r²SCAN+rVV10 single point of a molecule in the DFT code, with a search for lower electronic states, 2 runs (2 to 15 atoms): 20 to 27 s each on 8 vCPUs (AMD EPYC).", "search for a layer's weakest molecule with the learned potential PET-MAD and D3(BJ) (234 atoms): 75 s on 16 vCPUs (AMD EPYC).", "rev-vdW-DF2 single point, with a search for lower electronic states, 12 runs (108 to 248 atoms): 464 to 2,390 s each on 16 vCPUs (AMD EPYC, Intel Xeon).", "optB88-vdW single point, with a search for lower electronic states, 12 runs (108 to 248 atoms): 442 to 1,908 s each on 16 vCPUs (AMD EPYC, Intel Xeon).", "RPBE single point, with a search for lower electronic states, 12 runs (108 to 248 atoms): 688 to 1,852 s each on 16 vCPUs (AMD EPYC, Intel Xeon).", "rev-vdW-DF2 single point of a molecule in the DFT code, with a search for lower electronic states, 2 runs (2 to 15 atoms): 18 to 24 s each on 8 vCPUs (AMD EPYC).", "optB88-vdW single point of a molecule in the DFT code, with a search for lower electronic states, 2 runs (2 to 15 atoms): 16 to 21 s each on 8 vCPUs (AMD EPYC).", "RPBE single point of a molecule in the DFT code, with a search for lower electronic states, 2 runs (2 to 15 atoms): 9 to 12 s each on 8 vCPUs (AMD EPYC).", "r²SCAN+rVV10 single point, with a search for lower electronic states, 3 runs (108 to 234 atoms): 855 to 1,784 s each on 32 vCPUs (AMD EPYC, Intel Xeon)."]}